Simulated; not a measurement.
{"series": "On β-ZrF₄(100), one Zr atom takes one CH₃ after another", "what_changes": "their number", "about": "These values are gathered from the members' own records, and the series may have further members that aren't given here. A pair of members is compared in the methods that have both. The methods disagree on it if two put it in opposite orders, each by more than any stated margin, and it's otherwise too close to tell if one is within that margin. Signs are counted likewise. A percentage is null where the mean size is within the margin. Agreement between methods doesn't show that they're right.", "quantities": [{"quantity": "the energy to take up the last ligand from its acid, in eV", "methods_and_checks": ["A model of a step in thermal atomic layer etching. Materials and reagents are varied systematically, so this pair needn't be a known or workable etch. Each value is the energy of its equation's right side less the left, so a large positive one is a very unfavourable step. What isn't in square brackets is a gas. Each gas is the one written molecule, though some would condense or form dimers, as those of Al and Ga do strongly. Plane-wave PAW DFT, with no zero-point terms. Learned potentials proposed the structures, r²SCAN+rVV10 converged them, and any other method is a single point on those. RPBE has no dispersion term, so can put a state that dispersion binds, as it does a large adsorbed molecule, far too high. This sort missed our check against the temperatures at which chlorosilanes and TiCl₄ begin to etch fluoride powders, which tests only an order. Over 17 cases, the energy of an atom's whole removal from one flat face in r²SCAN+rVV10 put 28 of 38 like pairs (74%) in the measured order, where the mark was 75% and chance gives 50%. Those cases rest on seven slabs, and no other ligand or sort of surface was tested. With two or more ligands on the atom, one search alone can miss a far lower form. "], "members": [{"member": "1", "note": "[surface] + CH₄ → [Zr with 1 CH₃] + HF.", "r²SCAN+rVV10": 2.42, "HSE06-D3(BJ)": 2.26, "rev-vdW-DF2": 2.39, "RPBE": 2.5, "ωB97M-V": 2.36}, {"member": "2", "note": "[Zr with 1 CH₃] + CH₄ → [Zr with 2 CH₃] + HF. With 2 CH₃, a form with a ligand on a neighbouring atom may lie lower.", "r²SCAN+rVV10": 2.62, "HSE06-D3(BJ)": 2.48, "rev-vdW-DF2": 2.54, "RPBE": 2.66, "ωB97M-V": 2.53}, {"member": "3", "note": "[Zr with 2 CH₃] + CH₄ → [Zr with 3 CH₃] + HF. With 2 CH₃, a form with a ligand on a neighbouring atom may lie lower. With 3 CH₃, a form with a ligand on a neighbouring atom may lie lower. With 3 CH₃, a ligand is mainly bonded to a neighbouring Zr atom.", "r²SCAN+rVV10": 3.13, "HSE06-D3(BJ)": 2.96, "rev-vdW-DF2": 3.04, "RPBE": 3.21, "ωB97M-V": 3.06}, {"member": "4", "note": "[Zr with 3 CH₃] + CH₄ → [Zr with 4 CH₃] + HF. With 3 CH₃, a form with a ligand on a neighbouring atom may lie lower. With 3 CH₃, a ligand is mainly bonded to a neighbouring Zr atom. With 4 CH₃, a form with a ligand on a neighbouring atom may lie lower. With 4 CH₃, 1 CH₃ lies under the surface, and no way there was calculated. So that state's energy isn't that of binding on top.", "r²SCAN+rVV10": 3.01, "HSE06-D3(BJ)": 2.88, "rev-vdW-DF2": 2.93, "RPBE": 3.23, "ωB97M-V": 3.01}], "agreement": {"margin": 0.03, "all methods but RPBE": {"on_each_member's_sign": {"agree": 4, "disagree": 0}, "on_each_pair's_order": {"agree": 6, "disagree": 0}}, "all methods": {"on_each_member's_sign": {"agree": 4, "disagree": 0}, "on_each_pair's_order": {"agree": 5, "disagree": 0, "too_close_to_tell": 1}}, "HSE06-D3(BJ) against r²SCAN+rVV10": {"on_each_member's_sign": {"agree": 4, "disagree": 0}, "on_each_pair's_order": {"agree": 6, "disagree": 0}, "mean_difference": -0.15, "mean_absolute_difference_as_percent_of_the_mean_size": 5.4, "mean_absolute_difference_in_changes_between_members_as_percent_of_their_mean_size": 5.6}, "rev-vdW-DF2 against r²SCAN+rVV10": {"on_each_member's_sign": {"agree": 4, "disagree": 0}, "on_each_pair's_order": {"agree": 6, "disagree": 0}, "mean_difference": -0.07, "mean_absolute_difference_as_percent_of_the_mean_size": 2.5, "mean_absolute_difference_in_changes_between_members_as_percent_of_their_mean_size": 7.1}, "ωB97M-V against r²SCAN+rVV10": {"on_each_member's_sign": {"agree": 4, "disagree": 0}, "on_each_pair's_order": {"agree": 6, "disagree": 0}, "mean_difference": -0.055, "mean_absolute_difference_as_percent_of_the_mean_size": 2.0, "mean_absolute_difference_in_changes_between_members_as_percent_of_their_mean_size": 11.1}, "RPBE against r²SCAN+rVV10": {"on_each_member's_sign": {"agree": 4, "disagree": 0}, "on_each_pair's_order": {"agree": 5, "disagree": 0, "too_close_to_tell": 1}, "mean_difference": 0.105, "mean_absolute_difference_as_percent_of_the_mean_size": 3.8, "mean_absolute_difference_in_changes_between_members_as_percent_of_their_mean_size": 21.4}}}, {"quantity": "the energy for the atom to leave with its ligands, in eV", "methods_and_checks": ["A model of a step in thermal atomic layer etching. Materials and reagents are varied systematically, so this pair needn't be a known or workable etch. Each value is the energy of its equation's right side less the left, so a large positive one is a very unfavourable step. What isn't in square brackets is a gas. Each gas is the one written molecule, though some would condense or form dimers, as those of Al and Ga do strongly. Plane-wave PAW DFT, with no zero-point terms. Learned potentials proposed the structures, r²SCAN+rVV10 converged them, and any other method is a single point on those. RPBE has no dispersion term, so can put a state that dispersion binds, as it does a large adsorbed molecule, far too high. This sort missed our check against the temperatures at which chlorosilanes and TiCl₄ begin to etch fluoride powders, which tests only an order. Over 17 cases, the energy of an atom's whole removal from one flat face in r²SCAN+rVV10 put 28 of 38 like pairs (74%) in the measured order, where the mark was 75% and chance gives 50%. Those cases rest on seven slabs, and no other ligand or sort of surface was tested. With two or more ligands on the atom, one search alone can miss a far lower form. "], "members": [{"member": "1", "note": "[Zr with 1 CH₃] → [vacancy] + ZrF₃(CH₃).", "r²SCAN+rVV10": 3.42, "HSE06-D3(BJ)": 3.1, "rev-vdW-DF2": 2.5, "RPBE": 0.47, "ωB97M-V": 3.46}, {"member": "2", "note": "[Zr with 2 CH₃] → [vacancy] + ZrF₂(CH₃)₂. With 2 CH₃, a form with a ligand on a neighbouring atom may lie lower.", "r²SCAN+rVV10": 3.28, "HSE06-D3(BJ)": 2.98, "rev-vdW-DF2": 2.4, "RPBE": 0.23, "ωB97M-V": 3.37}, {"member": "3", "note": "[Zr with 3 CH₃] → [vacancy] + ZrF(CH₃)₃. With 3 CH₃, a form with a ligand on a neighbouring atom may lie lower. With 3 CH₃, a ligand is mainly bonded to a neighbouring Zr atom.", "r²SCAN+rVV10": 2.72, "HSE06-D3(BJ)": 2.46, "rev-vdW-DF2": 1.88, "RPBE": -0.48, "ωB97M-V": 2.82}, {"member": "4", "note": "[Zr with 4 CH₃] → [vacancy] + Zr(CH₃)₄. With 4 CH₃, a form with a ligand on a neighbouring atom may lie lower. With 4 CH₃, 1 CH₃ lies under the surface, and no way there was calculated. So that state's energy isn't that of binding on top.", "r²SCAN+rVV10": 2.28, "HSE06-D3(BJ)": 2.04, "rev-vdW-DF2": 1.47, "RPBE": -1.18, "ωB97M-V": 2.36}], "agreement": {"margin": 0.03, "all methods but RPBE": {"on_each_member's_sign": {"agree": 4, "disagree": 0}, "on_each_pair's_order": {"agree": 6, "disagree": 0}}, "all methods": {"on_each_member's_sign": {"agree": 2, "disagree": 2}, "on_each_pair's_order": {"agree": 6, "disagree": 0}}, "HSE06-D3(BJ) against r²SCAN+rVV10": {"on_each_member's_sign": {"agree": 4, "disagree": 0}, "on_each_pair's_order": {"agree": 6, "disagree": 0}, "mean_difference": -0.28, "mean_absolute_difference_as_percent_of_the_mean_size": 9.6, "mean_absolute_difference_in_changes_between_members_as_percent_of_their_mean_size": 7.0}, "rev-vdW-DF2 against r²SCAN+rVV10": {"on_each_member's_sign": {"agree": 4, "disagree": 0}, "on_each_pair's_order": {"agree": 6, "disagree": 0}, "mean_difference": -0.863, "mean_absolute_difference_as_percent_of_the_mean_size": 29.5, "mean_absolute_difference_in_changes_between_members_as_percent_of_their_mean_size": 9.3}, "ωB97M-V against r²SCAN+rVV10": {"on_each_member's_sign": {"agree": 4, "disagree": 0}, "on_each_pair's_order": {"agree": 6, "disagree": 0}, "mean_difference": 0.0775, "mean_absolute_difference_as_percent_of_the_mean_size": 2.6, "mean_absolute_difference_in_changes_between_members_as_percent_of_their_mean_size": 4.8}, "RPBE against r²SCAN+rVV10": {"on_each_member's_sign": {"agree": 2, "disagree": 2}, "on_each_pair's_order": {"agree": 6, "disagree": 0}, "mean_difference": -3.17, "mean_absolute_difference_as_percent_of_the_mean_size": 108.2, "mean_absolute_difference_in_changes_between_members_as_percent_of_their_mean_size": 42.2}}}, {"quantity": "the energy of the whole removal from this site, in eV", "methods_and_checks": ["A model of a step in thermal atomic layer etching. Materials and reagents are varied systematically, so this pair needn't be a known or workable etch. Each value is the energy of its equation's right side less the left, so a large positive one is a very unfavourable step. What isn't in square brackets is a gas. Each gas is the one written molecule, though some would condense or form dimers, as those of Al and Ga do strongly. Plane-wave PAW DFT, with no zero-point terms. Learned potentials proposed the structures, r²SCAN+rVV10 converged them, and any other method is a single point on those. RPBE has no dispersion term, so can put a state that dispersion binds, as it does a large adsorbed molecule, far too high. This sort missed our check against the temperatures at which chlorosilanes and TiCl₄ begin to etch fluoride powders, which tests only an order. Over 17 cases, the energy of an atom's whole removal from one flat face in r²SCAN+rVV10 put 28 of 38 like pairs (74%) in the measured order, where the mark was 75% and chance gives 50%. Those cases rest on seven slabs, and no other ligand or sort of surface was tested. With two or more ligands on the atom, one search alone can miss a far lower form. "], "members": [{"member": "1", "note": "[surface] + CH₄ → [vacancy] + ZrF₃(CH₃) + HF.", "r²SCAN+rVV10": 5.84, "HSE06-D3(BJ)": 5.36, "rev-vdW-DF2": 4.9, "RPBE": 2.97, "ωB97M-V": 5.82}, {"member": "2", "note": "[surface] + 2 CH₄ → [vacancy] + ZrF₂(CH₃)₂ + 2 HF.", "r²SCAN+rVV10": 8.32, "HSE06-D3(BJ)": 7.72, "rev-vdW-DF2": 7.33, "RPBE": 5.4, "ωB97M-V": 8.25}, {"member": "3", "note": "[surface] + 3 CH₄ → [vacancy] + ZrF(CH₃)₃ + 3 HF.", "r²SCAN+rVV10": 10.89, "HSE06-D3(BJ)": 10.16, "rev-vdW-DF2": 9.86, "RPBE": 7.9, "ωB97M-V": 10.77}, {"member": "4", "note": "[surface] + 4 CH₄ → [vacancy] + Zr(CH₃)₄ + 4 HF.", "r²SCAN+rVV10": 13.46, "HSE06-D3(BJ)": 12.62, "rev-vdW-DF2": 12.38, "RPBE": 10.42, "ωB97M-V": 13.33}], "agreement": {"margin": 0.03, "all methods but RPBE": {"on_each_member's_sign": {"agree": 4, "disagree": 0}, "on_each_pair's_order": {"agree": 6, "disagree": 0}}, "all methods": {"on_each_member's_sign": {"agree": 4, "disagree": 0}, "on_each_pair's_order": {"agree": 6, "disagree": 0}}, "HSE06-D3(BJ) against r²SCAN+rVV10": {"on_each_member's_sign": {"agree": 4, "disagree": 0}, "on_each_pair's_order": {"agree": 6, "disagree": 0}, "mean_difference": -0.663, "mean_absolute_difference_as_percent_of_the_mean_size": 6.9, "mean_absolute_difference_in_changes_between_members_as_percent_of_their_mean_size": 4.8}, "rev-vdW-DF2 against r²SCAN+rVV10": {"on_each_member's_sign": {"agree": 4, "disagree": 0}, "on_each_pair's_order": {"agree": 6, "disagree": 0}, "mean_difference": -1.01, "mean_absolute_difference_as_percent_of_the_mean_size": 10.5, "mean_absolute_difference_in_changes_between_members_as_percent_of_their_mean_size": 1.8}, "ωB97M-V against r²SCAN+rVV10": {"on_each_member's_sign": {"agree": 4, "disagree": 0}, "on_each_pair's_order": {"agree": 6, "disagree": 0}, "mean_difference": -0.085, "mean_absolute_difference_as_percent_of_the_mean_size": 0.9, "mean_absolute_difference_in_changes_between_members_as_percent_of_their_mean_size": 1.5}, "RPBE against r²SCAN+rVV10": {"on_each_member's_sign": {"agree": 4, "disagree": 0}, "on_each_pair's_order": {"agree": 6, "disagree": 0}, "mean_difference": -2.96, "mean_absolute_difference_as_percent_of_the_mean_size": 30.7, "mean_absolute_difference_in_changes_between_members_as_percent_of_their_mean_size": 2.3}}}, {"quantity": "the energy of the whole removal from the bulk crystal, in eV", "methods_and_checks": ["A model of a step in thermal atomic layer etching. Materials and reagents are varied systematically, so this pair needn't be a known or workable etch. Each value is the energy of its equation's right side less the left, so a large positive one is a very unfavourable step. What isn't in square brackets is a gas. Each gas is the one written molecule, though some would condense or form dimers, as those of Al and Ga do strongly. Plane-wave PAW DFT, with no zero-point terms. Learned potentials proposed the structures, r²SCAN+rVV10 converged them, and any other method is a single point on those. RPBE has no dispersion term, so can put a state that dispersion binds, as it does a large adsorbed molecule, far too high. This sort missed our check against the temperatures at which chlorosilanes and TiCl₄ begin to etch fluoride powders, which tests only an order. Over 17 cases, the energy of an atom's whole removal from one flat face in r²SCAN+rVV10 put 28 of 38 like pairs (74%) in the measured order, where the mark was 75% and chance gives 50%. Those cases rest on seven slabs, and no other ligand or sort of surface was tested. With two or more ligands on the atom, one search alone can miss a far lower form. "], "members": [{"member": "1", "note": "[Zr's share of the crystal] + CH₄ → ZrF₃(CH₃) + HF.", "r²SCAN+rVV10": 4.98, "HSE06-D3(BJ)": 4.55, "rev-vdW-DF2": 4.22, "RPBE": 2.7, "ωB97M-V": 4.95}, {"member": "2", "note": "[Zr's share of the crystal] + 2 CH₄ → ZrF₂(CH₃)₂ + 2 HF.", "r²SCAN+rVV10": 7.46, "HSE06-D3(BJ)": 6.91, "rev-vdW-DF2": 6.66, "RPBE": 5.12, "ωB97M-V": 7.38}, {"member": "3", "note": "[Zr's share of the crystal] + 3 CH₄ → ZrF(CH₃)₃ + 3 HF.", "r²SCAN+rVV10": 10.03, "HSE06-D3(BJ)": 9.35, "rev-vdW-DF2": 9.18, "RPBE": 7.63, "ωB97M-V": 9.9}, {"member": "4", "note": "[Zr's share of the crystal] + 4 CH₄ → Zr(CH₃)₄ + 4 HF.", "r²SCAN+rVV10": 12.6, "HSE06-D3(BJ)": 11.81, "rev-vdW-DF2": 11.71, "RPBE": 10.15, "ωB97M-V": 12.45}], "agreement": {"margin": 0.03, "all methods but RPBE": {"on_each_member's_sign": {"agree": 4, "disagree": 0}, "on_each_pair's_order": {"agree": 6, "disagree": 0}}, "all methods": {"on_each_member's_sign": {"agree": 4, "disagree": 0}, "on_each_pair's_order": {"agree": 6, "disagree": 0}}, "HSE06-D3(BJ) against r²SCAN+rVV10": {"on_each_member's_sign": {"agree": 4, "disagree": 0}, "on_each_pair's_order": {"agree": 6, "disagree": 0}, "mean_difference": -0.612, "mean_absolute_difference_as_percent_of_the_mean_size": 7.0, "mean_absolute_difference_in_changes_between_members_as_percent_of_their_mean_size": 4.8}, "rev-vdW-DF2 against r²SCAN+rVV10": {"on_each_member's_sign": {"agree": 4, "disagree": 0}, "on_each_pair's_order": {"agree": 6, "disagree": 0}, "mean_difference": -0.825, "mean_absolute_difference_as_percent_of_the_mean_size": 9.4, "mean_absolute_difference_in_changes_between_members_as_percent_of_their_mean_size": 1.7}, "ωB97M-V against r²SCAN+rVV10": {"on_each_member's_sign": {"agree": 4, "disagree": 0}, "on_each_pair's_order": {"agree": 6, "disagree": 0}, "mean_difference": -0.0975, "mean_absolute_difference_as_percent_of_the_mean_size": 1.1, "mean_absolute_difference_in_changes_between_members_as_percent_of_their_mean_size": 1.6}, "RPBE against r²SCAN+rVV10": {"on_each_member's_sign": {"agree": 4, "disagree": 0}, "on_each_pair's_order": {"agree": 6, "disagree": 0}, "mean_difference": -2.37, "mean_absolute_difference_as_percent_of_the_mean_size": 27.0, "mean_absolute_difference_in_changes_between_members_as_percent_of_their_mean_size": 2.2}}}, {"quantity": "the energy to take up the last ligand from another reagent, in eV", "methods_and_checks": ["A model of a step in thermal atomic layer etching. Materials and reagents are varied systematically, so this pair needn't be a known or workable etch. Each value is the energy of its equation's right side less the left, so a large positive one is a very unfavourable step. What isn't in square brackets is a gas. Each gas is the one written molecule, though some would condense or form dimers, as those of Al and Ga do strongly. Plane-wave PAW DFT, with no zero-point terms. Learned potentials proposed the structures, r²SCAN+rVV10 converged them, and any other method is a single point on those. RPBE has no dispersion term, so can put a state that dispersion binds, as it does a large adsorbed molecule, far too high. This sort missed our check against the temperatures at which chlorosilanes and TiCl₄ begin to etch fluoride powders, which tests only an order. Over 17 cases, the energy of an atom's whole removal from one flat face in r²SCAN+rVV10 put 28 of 38 like pairs (74%) in the measured order, where the mark was 75% and chance gives 50%. Those cases rest on seven slabs, and no other ligand or sort of surface was tested. With two or more ligands on the atom, one search alone can miss a far lower form. "], "members": [{"member": "1", "note": "[surface] + Al(CH₃)₃ → [Zr with 1 CH₃] + AlF(CH₃)₂.", "r²SCAN+rVV10": 0.25, "HSE06-D3(BJ)": 0.22, "rev-vdW-DF2": 0.29, "RPBE": 0.44, "ωB97M-V": 0.24}, {"member": "2", "note": "[Zr with 1 CH₃] + Al(CH₃)₃ → [Zr with 2 CH₃] + AlF(CH₃)₂. With 2 CH₃, a form with a ligand on a neighbouring atom may lie lower.", "r²SCAN+rVV10": 0.45, "HSE06-D3(BJ)": 0.44, "rev-vdW-DF2": 0.44, "RPBE": 0.6, "ωB97M-V": 0.41}, {"member": "3", "note": "[Zr with 2 CH₃] + Al(CH₃)₃ → [Zr with 3 CH₃] + AlF(CH₃)₂. With 2 CH₃, a form with a ligand on a neighbouring atom may lie lower. With 3 CH₃, a form with a ligand on a neighbouring atom may lie lower. With 3 CH₃, a ligand is mainly bonded to a neighbouring Zr atom.", "r²SCAN+rVV10": 0.96, "HSE06-D3(BJ)": 0.93, "rev-vdW-DF2": 0.94, "RPBE": 1.15, "ωB97M-V": 0.95}, {"member": "4", "note": "[Zr with 3 CH₃] + Al(CH₃)₃ → [Zr with 4 CH₃] + AlF(CH₃)₂. With 3 CH₃, a form with a ligand on a neighbouring atom may lie lower. With 3 CH₃, a ligand is mainly bonded to a neighbouring Zr atom. With 4 CH₃, a form with a ligand on a neighbouring atom may lie lower. With 4 CH₃, 1 CH₃ lies under the surface, and no way there was calculated. So that state's energy isn't that of binding on top.", "r²SCAN+rVV10": 0.84, "HSE06-D3(BJ)": 0.84, "rev-vdW-DF2": 0.83, "RPBE": 1.17, "ωB97M-V": 0.89}], "agreement": {"margin": 0.03, "all methods but RPBE": {"on_each_member's_sign": {"agree": 4, "disagree": 0}, "on_each_pair's_order": {"agree": 6, "disagree": 0}}, "all methods": {"on_each_member's_sign": {"agree": 4, "disagree": 0}, "on_each_pair's_order": {"agree": 5, "disagree": 0, "too_close_to_tell": 1}}, "HSE06-D3(BJ) against r²SCAN+rVV10": {"on_each_member's_sign": {"agree": 4, "disagree": 0}, "on_each_pair's_order": {"agree": 6, "disagree": 0}, "mean_difference": -0.0175, "mean_absolute_difference_as_percent_of_the_mean_size": 2.8, "mean_absolute_difference_in_changes_between_members_as_percent_of_their_mean_size": 4.4}, "rev-vdW-DF2 against r²SCAN+rVV10": {"on_each_member's_sign": {"agree": 4, "disagree": 0}, "on_each_pair's_order": {"agree": 6, "disagree": 0}, "mean_difference": 0.0, "mean_absolute_difference_as_percent_of_the_mean_size": 3.2, "mean_absolute_difference_in_changes_between_members_as_percent_of_their_mean_size": 7.1}, "ωB97M-V against r²SCAN+rVV10": {"on_each_member's_sign": {"agree": 4, "disagree": 0}, "on_each_pair's_order": {"agree": 6, "disagree": 0}, "mean_difference": -0.0025, "mean_absolute_difference_as_percent_of_the_mean_size": 4.4, "mean_absolute_difference_in_changes_between_members_as_percent_of_their_mean_size": 10.7}, "RPBE against r²SCAN+rVV10": {"on_each_member's_sign": {"agree": 4, "disagree": 0}, "on_each_pair's_order": {"agree": 5, "disagree": 0, "too_close_to_tell": 1}, "mean_difference": 0.215, "mean_absolute_difference_as_percent_of_the_mean_size": 34.4, "mean_absolute_difference_in_changes_between_members_as_percent_of_their_mean_size": 21.4}}}, {"quantity": "the energy of the whole removal from this site by that reagent, in eV", "methods_and_checks": ["A model of a step in thermal atomic layer etching. Materials and reagents are varied systematically, so this pair needn't be a known or workable etch. Each value is the energy of its equation's right side less the left, so a large positive one is a very unfavourable step. What isn't in square brackets is a gas. Each gas is the one written molecule, though some would condense or form dimers, as those of Al and Ga do strongly. Plane-wave PAW DFT, with no zero-point terms. Learned potentials proposed the structures, r²SCAN+rVV10 converged them, and any other method is a single point on those. RPBE has no dispersion term, so can put a state that dispersion binds, as it does a large adsorbed molecule, far too high. This sort missed our check against the temperatures at which chlorosilanes and TiCl₄ begin to etch fluoride powders, which tests only an order. Over 17 cases, the energy of an atom's whole removal from one flat face in r²SCAN+rVV10 put 28 of 38 like pairs (74%) in the measured order, where the mark was 75% and chance gives 50%. Those cases rest on seven slabs, and no other ligand or sort of surface was tested. With two or more ligands on the atom, one search alone can miss a far lower form. "], "members": [{"member": "1", "note": "[surface] + Al(CH₃)₃ → [vacancy] + ZrF₃(CH₃) + AlF(CH₃)₂.", "r²SCAN+rVV10": 3.67, "HSE06-D3(BJ)": 3.32, "rev-vdW-DF2": 2.79, "RPBE": 0.91, "ωB97M-V": 3.71}, {"member": "2", "note": "[surface] + 2 Al(CH₃)₃ → [vacancy] + ZrF₂(CH₃)₂ + 2 AlF(CH₃)₂.", "r²SCAN+rVV10": 3.98, "HSE06-D3(BJ)": 3.64, "rev-vdW-DF2": 3.13, "RPBE": 1.28, "ωB97M-V": 4.02}, {"member": "3", "note": "[surface] + 3 Al(CH₃)₃ → [vacancy] + ZrF(CH₃)₃ + 3 AlF(CH₃)₂.", "r²SCAN+rVV10": 4.37, "HSE06-D3(BJ)": 4.05, "rev-vdW-DF2": 3.55, "RPBE": 1.72, "ωB97M-V": 4.43}, {"member": "4", "note": "[surface] + 4 Al(CH₃)₃ → [vacancy] + Zr(CH₃)₄ + 4 AlF(CH₃)₂.", "r²SCAN+rVV10": 4.78, "HSE06-D3(BJ)": 4.46, "rev-vdW-DF2": 3.97, "RPBE": 2.18, "ωB97M-V": 4.86}], "agreement": {"margin": 0.03, "all methods but RPBE": {"on_each_member's_sign": {"agree": 4, "disagree": 0}, "on_each_pair's_order": {"agree": 6, "disagree": 0}}, "all methods": {"on_each_member's_sign": {"agree": 4, "disagree": 0}, "on_each_pair's_order": {"agree": 6, "disagree": 0}}, "HSE06-D3(BJ) against r²SCAN+rVV10": {"on_each_member's_sign": {"agree": 4, "disagree": 0}, "on_each_pair's_order": {"agree": 6, "disagree": 0}, "mean_difference": -0.333, "mean_absolute_difference_as_percent_of_the_mean_size": 7.9, "mean_absolute_difference_in_changes_between_members_as_percent_of_their_mean_size": 3.0}, "rev-vdW-DF2 against r²SCAN+rVV10": {"on_each_member's_sign": {"agree": 4, "disagree": 0}, "on_each_pair's_order": {"agree": 6, "disagree": 0}, "mean_difference": -0.84, "mean_absolute_difference_as_percent_of_the_mean_size": 20.0, "mean_absolute_difference_in_changes_between_members_as_percent_of_their_mean_size": 6.5}, "ωB97M-V against r²SCAN+rVV10": {"on_each_member's_sign": {"agree": 4, "disagree": 0}, "on_each_pair's_order": {"agree": 6, "disagree": 0}, "mean_difference": 0.055, "mean_absolute_difference_as_percent_of_the_mean_size": 1.3, "mean_absolute_difference_in_changes_between_members_as_percent_of_their_mean_size": 3.8}, "RPBE against r²SCAN+rVV10": {"on_each_member's_sign": {"agree": 4, "disagree": 0}, "on_each_pair's_order": {"agree": 6, "disagree": 0}, "mean_difference": -2.68, "mean_absolute_difference_as_percent_of_the_mean_size": 63.8, "mean_absolute_difference_in_changes_between_members_as_percent_of_their_mean_size": 14.2}}}]}